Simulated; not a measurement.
{"formula": "CuAlS2", "space_group": "I-42d", "property": "a U for most anions' p and metals' d shells, and the gap", "method": {"name": "ACBN0, starting from the crystal as relaxed in r²SCAN", "program": "Octopus 16.4; Quantum ESPRESSO 7.5", "run_in": "PBEsol+U by ACBN0", "as_run": ["Octopus calculated a U, less its J, for each shell below, from its own orbitals and occupations by ACBN0, self-consistently in PBEsol, without spin or spin–orbit coupling and with no atom moved."], "by_quantity": ["band gap: PBEsol with ACBN0's U's"], "in_general": "ACBN0 gives most anions' p shells and most metals' filled or filling d shells a U, from their Hartree–Fock energy, self-consistently in PBEsol without spin–orbit coupling. Its orbitals aren't orthogonalised, which can change gaps by 1 eV. A magnet starts from its ground state's order, and its orbitals' states aren't searched. On 67 crystals, four magnetic, our tests missed measured gaps by 0.5 eV on average, and by up to 2.4. Octopus calculates the U's and the bands, and Quantum ESPRESSO checks the gap with the same U's. Our own scripts read the gaps from them."}, "notes": ["Octopus calculated a U, less its J, for each shell below, from its own orbitals and occupations by ACBN0, self-consistently in PBEsol, without spin or spin–orbit coupling and with no atom moved.", "Hubbard U: Cu 3d 5.57 and S 3p 3.57 eV. No other shell gets one. A state counts towards a U by its share on that shell, so the U is smaller, often by half, where the shell's band mixes with another.", "The band edges were sought on the k-mesh, and at the ground state's own edges and nearest valleys."], "values": {"band_gap_by_ACBN0_in_eV": 2.88, "mean_U_of_the_most_electronegative_anion's_p_shell_by_ACBN0_in_eV": 3.6}, "structure": {"cell": {"a": 5.294, "c": 10.478}, "sites": [["Cu", "4a", 0, 0, 0], ["Al", "4b", 0, 0, 0.5], ["S", "8d", 0.2568, 0.25, 0.125]], "relaxed_in": "r²SCAN", "starting_structure": "a measured one from the Crystallography Open Database"}, "notes_on_the_results": {"notes": ["Band gap: those U's give 2.88 eV (Quantum ESPRESSO, which checks it, gives 2.92 eV). It is direct. In plain PBEsol, on the same structure, the gap is 1.66 eV."]}, "run_times": {"this_calculation": ["Octopus, PBEsol ACBN0 self-consistent DFT+U ground state with a second run without U (8 atoms, 4×4×4 k-mesh, 38×32×38 real-space grid): 12 min on 16 vCPUs (AMD EPYC)."]}}